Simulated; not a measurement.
{"formula": "YGaS3", "space_group": "Ama2", "property": "point defect", "of": {"defect": "Mg on Y's site"}, "method": {"name": "HSE06 supercell at one k-point, with the atoms held where r²SCAN+rVV10 left them after a search in PBEsol, and corrected for its size", "program": "VASP 6.6.1, with our DFT code for the band gap and the permittivities, and pydefect 0.10.1 for the correction", "known_error": "Only two deep acceptors' levels were checked, which were 0.06 and 0.13 eV deeper than measured; it binds localised holes less deeply than our study in r²SCAN, by up to 2 eV in the widest gaps."}, "notes": ["Charges from +1 to −1 were calculated, in a supercell of 50 atoms whose images lie 10.0 Å apart. There, at one mean-value k-point, away from Γ, VASP relaxed ten defect structures with PBEsol, and then, with r²SCAN+rVV10, the best at each charge that the defect held. A relaxation stops, often at its first step in the second functional, once it is predicted to gain under 4 meV more in the first or 8 meV in the second, and that gain is counted. One that runs out of steps may have up to 50 meV left. The size correction (after Kumagai and Oba) uses a static permittivity of 5.8 to 11.4 by axis.", "This Mg has no valence electron left to give once the defect's charge is −1, so at +1 the further holes are on the host's atoms. Only the nearest neighbours are listed, so longer bonds may be left out.", "The remaining notes are on the crystal's structure and ground state.", "The gap in r²SCAN+rVV10 is typically 20 to 30% too narrow, by our tests."], "caution": "Some of these results are doubtful; see the notes after them.", "structure": {"cell": {"a": 3.861, "b": 20.722, "c": 6.328}, "sites": [["Y", "4b", 0.25, 0.1698, 0], ["Ga", "4b", 0.25, 0.3834, 0.0646], ["S", "4b", 0.25, 0.0713, 0.7063], ["S", "4b", 0.25, 0.2822, 0.2301], ["S", "4b", 0.25, 0.39, 0.7133]], "relaxed_in": "r²SCAN+rVV10", "starting_structure": "a calculated one from the Alexandria database"}, "values": {"host_band_gap_eV": 2.85, "stable_charges": [1, -1], "transition_levels": [{"charges": "+1/-1", "above_valence_band_eV": 0.54, "below_conduction_band_eV": 2.31}]}, "ground_state": {"method": "r²SCAN+rVV10", "program": "our DFT code", "energy_above_hull_meV_per_atom": 63, "magnetic_order": "none"}, "notes_on_the_results": {"notes": ["VASP then ran HSE06 on three of the defect's structures and on the perfect cell, with the atoms held. Those are the states that were stable in r²SCAN or might become so, and the hybrid hasn't tested any other charge. The valence-band top is the perfect cell's highest level, moved by r²SCAN's step from its k-point to the true top, and the gap of 2.8 eV is HSE06's by our DFT code.", "As the Fermi level rises through the gap, the defect's charge goes from +1 to −1. (+1/−1) lies 0.54 eV above the valence-band top and 2.31 eV below the conduction-band bottom. It takes more than one electron at once (negative U), and there the charge 0 lies 0.13 eV higher.", "Counting from the valence-band top, the study from r²SCAN+rVV10's energies, in the same gap, has (+1/0) unsettled at 0.13 eV; (0/−1) at 0.70 eV. That study's energy at a charge of 0 isn't plain r²SCAN's, whose self-interaction tends to spread a carrier. The trapped hole's energy is taken from its orbital, as calculated in the same structure without that carrier.", "At a charge of −1, it has 6 S at 2.55 to 2.68 Å, where Y had 6 S at 2.66 to 2.76 Å. At a charge of +1, it has 6 S at 2.50 to 2.70 Å, where Y had 6 S at 2.66 to 2.76 Å, and lies 0.4 Å off the site, and 2 S atoms have moved 0.9 to 1.0 Å off their sites, and two S have formed a bond of 2.13 Å.", "With self-interaction taken out, the study in r²SCAN traps a hole 0.70 eV from the valence-band top, at a charge of 0. Methods can differ by half an eV or more on such a carrier, even on one structure.", "HSE06 often makes so wide a gap too narrow, by a few tenths of an eV or, in the widest, by over 2 eV, so levels may lie further from one edge or both than is given, and one just inside the true gap may be missed."]}, "run_times": {"this_property": ["Our DFT code, r²SCAN single point, 2 runs (10 atoms): 8 s (36 k-points) and 15 s (144 k-points) on 4 vCPUs (AMD EPYC).", "Our DFT code, r²SCAN single point with band energies, 2 runs (10 atoms, 36 k-points): 12 s (bands at 9 k-points) and 25 s (bands at 61 k-points) on 4 vCPUs (AMD EPYC).", "Our DFT code, HSE06 single point with band energies (10 atoms, 36 k-points, bands at 1 k-point): 29 s on 16 vCPUs (AMD EPYC).", "Our DFT code, r²SCAN single point with band energies (10 atoms, 72 k-points, bands at 4 k-points): 17 s on 4 vCPUs (Intel Xeon).", "Our DFT code, r²SCAN DFPT Γ-point phonons, permittivity and Born charges with their ground state (10 atoms, 60 k-points, further k-points of its own for the field's response): 22 s on 16 vCPUs (AMD EPYC).", "pydefect, finite-size charge corrections, 18 runs: 2 to 3 s each on 4 vCPUs, summing to 37 s.", "Its runs, timed or not, include those on the perfect crystal, and the semilocal search for the defect's structures."]}}